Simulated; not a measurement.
{"formula": "MgTiAuZn", "space_group": "F-43m", "property": "orbital make-up of the electronic states", "method": {"name": "r²SCAN, with Löwdin's projections of the states", "program": "our DFT code", "known_error": "In our tests on 61 crystals, our DFT code and VASP agreed within 0.05 eV on a centre and 1 point on a share nine times in ten, but another choice of orbitals often changes a share by 10 to 60% of itself, and typically moves a centre by 0.1 eV, or by 0.3 for an early metal's d and 0.7 for a metal's p."}, "notes": ["Our DFT code projects the states on free atoms' orbitals, made orthogonal by Löwdin's method, and our own script averages over energy, so counts and shares are approximate.", "A shell's centre is the mean energy of the middle 80% of its filled states, over all its element's atoms, and its marks are the means around their 10% and 90% points. Its count includes its share of the bonds, so a formally empty shell has one too.", "In our tests against measurement (in arXiv:1505.05245 and arXiv:2007.11150), r²SCAN put the d states of Zn and Cd 1.6 to 3.2 eV too high.", "Energies are from the Fermi level, and states are counted down to −12 eV, or −17 for Ti 3d and Zn 3d. A shell may have gaps between its marks, so its centre is a mean and needn't be a level. Weight in a distant band can pull a mark far out, and the centre too.", "Densities of states are of both spins, and are converged to about 5%, except beside narrow peaks and in dips. Those at the Fermi level are averaged over about 0.1 eV, so beside a steep edge they take in its tail.", "The rest of the states lies in shells that aren't named, such as most elements' outer s, or in no orbital, as between the atoms. Most metals' empty p shells aren't projected on, so their neighbours' counts and shares take in part of that weight.", "These states are calculated without spin–orbit coupling, which would split Au 5d."], "structure": {"cell": {"a": 6.412}, "sites": [["Mg", "4a", 0, 0, 0], ["Ti", "4b", 0.5, 0.5, 0.5], ["Au", "4c", 0.25, 0.25, 0.25], ["Zn", "4d", 0.75, 0.75, 0.75]], "relaxed_in": "r²SCAN", "starting_structure": "a calculated one from the Alexandria database"}, "values": {"filled_shells": {"Ti 3d": {"electrons_per_atom": 3.2, "centre_eV": -1.92, "lower_mark_eV": -5.7, "upper_mark_eV": -0.4}, "Au 5d": {"electrons_per_atom": 9.6, "centre_eV": -5.62, "lower_mark_eV": -6.3, "upper_mark_eV": -4.7}, "Zn 3d": {"electrons_per_atom": 10.0, "centre_eV": -7.78, "lower_mark_eV": -7.9, "upper_mark_eV": -7.5}}, "states_at_the_fermi_level_per_eV_per_atom": 0.52, "mean_states_per_eV_per_atom_in_ranges_from_the_fermi_level": {"−1.5 to 0 eV": 0.48, "−0.3 to 0 eV": 0.37, "0 to 0.3 eV": 0.53, "0 to 1.5 eV": 1.0}, "shares_at_the_fermi_level_percent": {"Ti 3d": 66, "Au 5d": 6, "the rest": 28}, "states_at_the_fermi_level_per_eV_per_atom_of_its_element": {"Ti 3d": 1.36, "Au 5d": 0.13, "Zn 3d": 0.009}}, "ground_state": {"method": "r²SCAN", "program": "our DFT code", "energy_above_hull_meV_per_atom": 98, "magnetic_order": "none"}, "notes_on_the_results": {"notes": ["Within 1.5 eV of the Fermi level the density of states, per eV and atom and averaged over about 0.1 eV, is highest (2.90) at +0.65 eV. It stays above half of that from +0.48 to +0.78 eV. Within 1.5 eV of the Fermi level it is lowest (0.23) at −0.45 eV."]}, "run_times": {"this_property": ["Our DFT code, r²SCAN single point with density of states (4 atoms, 10×10×10 k-mesh, 18×18×18 k-mesh for the density of states): 13 s on 4 vCPUs (AMD EPYC)."]}}